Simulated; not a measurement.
{"formula": "Ba2MgMoO6", "space_group": "Fm-3m", "property": "point defect", "of": {"defect": "F on O's site"}, "method": {"name": "HSE06 supercell at one k-point, with the atoms held where r²SCAN left them after a search in PBEsol, and corrected for its size", "program": "VASP 6.6.1, with our DFT code for the band gap and the permittivities, and pydefect 0.10.1 for the correction"}, "notes": ["Charges from +1 to −1 were calculated, in a supercell of 60 atoms whose images lie 9.9 Å apart. There, at one mean-value k-point, away from Γ, VASP relaxed eight defect structures with PBEsol, and then, with r²SCAN, the best at each charge that the defect held. A relaxation stops, often at its first step in the second functional, once it is predicted to gain under 4 meV more in the first or 8 meV in the second, and that gain is counted. One that runs out of steps may have up to 50 meV left. The size correction (after Kumagai and Oba) uses a static permittivity of 23.", "Only the nearest neighbours are listed, so longer bonds may be left out.", "In such a compound of Mo, HSE06's gap may be too wide as well as too narrow, and the levels' depths err with it.", "The remaining notes are on the crystal's structure and ground state.", "The gap in r²SCAN is typically 20 to 30% too narrow, by our tests."], "caution": "Some of these results are doubtful; see the notes after them.", "structure": {"cell": {"a": 8.098}, "sites": [["Ba", "8c", 0.25, 0.25, 0.25], ["Mg", "4a", 0, 0, 0], ["Mo", "4b", 0.5, 0.5, 0.5], ["O", "24e", 0.2618, 0, 0]], "relaxed_in": "r²SCAN", "starting_structure": "a calculated one from the Materials Cloud three-dimensional crystals database, as copied in the data set Massive Atomic Diversity"}, "values": {"host_band_gap_eV": 3.46, "stable_charges": [1, 0], "further_charges_may_be_stable": true, "transition_levels": [{"charges": "+1/0", "above_valence_band_eV": null, "below_conduction_band_eV": null}]}, "ground_state": {"method": "r²SCAN", "program": "our DFT code", "energy_above_hull_meV_per_atom": 0, "magnetic_order": "none"}, "notes_on_the_results": {"notes": ["VASP then ran HSE06 on two of the defect's structures and on the perfect cell, with the atoms held. Those are the states that were stable in r²SCAN or might become so, and the hybrid hasn't tested any other charge. The valence-band top is the perfect cell's highest level, moved by r²SCAN's step from its k-point to the true top, and the gap of 3.5 eV is HSE06's by our DFT code.", "As the Fermi level rises through the gap, the defect's charge goes from +1 to 0. (+1/0) isn't settled: at a charge of 0, the study in r²SCAN, with self-interaction taken out, traps its electron, and the hybrid binds it less than that study does, and by under 0.6 eV if at all, on a structure from that study. It isn't known whether the defect can turn negative.", "Counting from the valence-band top, the study from r²SCAN's energies, in the same gap, has (+1/0) at 2.67 eV. That study's energy at a charge of 0 isn't plain r²SCAN's, whose self-interaction tends to spread a carrier. The trapped electron's energy is taken from its orbital, as calculated in the same structure without that carrier.", "At a charge of +1, it has 1 Mg at 2.05 Å, 1 Mo at 2.28 Å and 4 Ba at 2.88 Å, where O had 1 Mo at 1.93 Å, 1 Mg at 2.12 Å and 4 Ba at 2.86 Å.", "With self-interaction taken out, the study in r²SCAN traps an electron 0.79 eV from the conduction-band bottom, at a charge of 0. Methods can differ by half an eV or more on such a carrier, even on one structure.", "At a charge of −1 the extra electrons spread widely from each of the search's usual starting structures that settled in PBEsol, whose conduction band lies too low. So three distorted starting structures were relaxed again at a k-point where that band lies 0.06 eV higher. None gave a settled structure with those electrons localised in the gap. A DX centre isn't ruled out.", "These further numbers aren't settled. A state at a charge of 0 isn't counted, since a carrier is bound less than in r²SCAN with its self-interaction taken out. If it is counted, then by HSE06's own states, at +1 and 0, (+1/0) lies 0.41 eV below the conduction-band bottom.", "No starting structure put a second electron into the first one's distortion, so a state with two may lie lower than any here, which would deepen its level or add one."], "on_the_method": {"known_error": "Twenty donors' levels were 0.13 eV from measured ones on average, but the eight deeper than 0.1 eV were 0.3 off and the worst 1.2."}}, "run_times": {"this_property": ["Our DFT code, r²SCAN single point (10 atoms, 4×4×4 k-mesh): 5 s on 4 vCPUs (AMD EPYC).", "Our DFT code, HSE06 single point (10 atoms, 4×4×4 k-mesh): 8 s on 16 vCPUs (AMD EPYC).", "Our DFT code, r²SCAN single point with band energies (10 atoms, 5×5×5 k-mesh, bands at 4 k-points): 6 s on 4 vCPUs (Intel Xeon).", "Our DFT code, r²SCAN DFPT Γ-point phonons, permittivity and Born charges with their ground state (10 atoms, 5×5×5 k-mesh, further k-points of its own for the field's response): 22 s on 16 vCPUs (Intel Xeon).", "pydefect, finite-size charge corrections, 11 runs: 2 to 3 s each on 4 vCPUs, summing to 25 s.", "Its runs, timed or not, include those on the perfect crystal, and the semilocal search for the defect's structures."]}}